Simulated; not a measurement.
{"property": "binding energies and charge levels of a defect pair", "host": "rhombohedral LaAlO₃", "formula": "LaAlO3", "space_group": "R-3c", "defect": "Ca on a site of La next to an interstitial H", "symbol": "Ca_La–H_i", "method": "The defects' values and the gaps are calculated by DFT, and not measured. The main ones are the hybrid HSE06's, with PBE0's and r²SCAN's beside them where those were obtained. The program is the DFT code, a plane-wave PAW code, at 420 eV, with one mean-value k-point in each supercell. In every functional the cell is held at r²SCAN's lattice, and the host's sites and the distances between them are r²SCAN's. At each charge r²SCAN relaxed many starts in the small cell (sites, bonds made or broken, spins and random moves), and the best of those in the main cell. HSE06 then relaxed the best few at the charges that might be stable, with further starts where a carrier might settle on one atom. PBE0, whose gap is wider, relaxed HSE06's lowest states again. Charged cells have Kumagai and Oba's correction (Phys. Rev. B 89, 195205), by our own code, with the static permittivity. Band edges are the perfect crystal's in the same functional, a hybrid's from a coarse mesh plus r²SCAN's change to a fine one, and they aren't shifted to the measured gap. A hybrid's band edges have the atoms where its own relaxed perfect supercell has them. As a check of the size, r²SCAN's lowest structures were relaxed again in the large cell. There is no spin–orbit coupling, dispersion term or vibrational energy. Each run's spin is collinear and fixed. Open shells with no net spin were tried only on dangling bonds in a covalent crystal, or where some moments had turned over by themselves. Holes on separate anions were mostly tried only with parallel spins, so their net spin is undecided.", "known_error": "Against 60 measured levels of pairs, most of them in Si and none a deep one in an oxide, this method's HSE06 missed by 0.09 eV on average and by at most 0.42, so close levels or spins may be in the wrong order, and 14 of the 60 came out metastable or at or beyond a band's edge. Against 18 measured binding energies HSE06 missed by 0.21 eV on average and by at most 0.74, nearly always binding too strongly. Other functionals' values weren't checked against measurements. Levels in wide-gap oxides and nitrides are probably less sure, since they move with the share of exact exchange. The large cell moved about 95% of r²SCAN's levels and bindings by 0.09 eV or less, though it tends to move a layered host's further. Searching 61 defects again, with three times the random moves, found a lower state in HSE06 for 5 of them, by 0.2 to 0.5 eV, and at 7 of 183 stable charges.", "definitions": "The two parts are nearest neighbours of their kinds of site, and an interstitial lies beside its partner or on an atom beside it. A binding energy is the separate parts' energy less the pair's, so it's positive where they attract. At a fixed charge the parts share it in the cheapest way that their counted states allow, which may leave a hole (h⁺) or an electron (e⁻) to the crystal. At a given Fermi level each has its own stable charge, and electrons come and go at that level. A neutral defect is the lowest of its neutral state and its charged ones with their carriers given to the crystal, at the band's edge or self-trapped. Each charge has the lowest sites, shape and spin that were found for it, so a level may join states on unlike sites. Levels are thermodynamic. Stable charges, structures and unlabelled values are HSE06's. A level at or just beyond an edge is of a localised state, and may lie inside the real gap, above all where HSE06's is too narrow. Another functional's values are for the same charges, from its own valence band, and may lie outside its own gap. They're left out where no such state was obtained in it, or its lowest isn't counted. A state isn't counted if a carrier has over 30% of its weight spread on the far half of the atoms, so shallow, hydrogen-like levels are missing, and such a donor or acceptor shows as charged across the gap. Nor is one in which the host breaks down at an extreme charge, by joining its anions with more holes than the parts bring or by further atoms leaving their sites, though most that have a milder charge's shape do count, as do most pairs with v_O at +2. Such states weren't searched in full. A state's energy is its cell's less the perfect cell's, with its electrons exchanged at the valence band's top and no reservoir for its atoms. Its nearest atoms are in Å from its middle. An atom's moment is the spin in its share of the cell, which can be a neighbour's dangling bond's. A small v is a vacancy.", "notes_with_values_in_HSE06_unless_they_name_another_method": [], "band_gap_eV": {"HSE06": 5.46, "PBE0": 6.2, "r2SCAN": 4.4}, "binding_energies": {"at_fixed_charge": [{"reaction": "Ca_La(0) + H_i(+1) → Ca_La–H_i(+1)", "binding_eV": {"HSE06": 0.37, "PBE0": 0.38}}, {"reaction": "Ca_La(-1) + H_i(+1) → Ca_La–H_i(0)", "binding_eV": {"HSE06": 0.46, "PBE0": 0.46, "r2SCAN": 0.48, "r2SCAN_in_the_large_cell": 0.47}}, {"reaction": "Ca_La(-1) + H_i(-1) → Ca_La–H_i(-2)", "binding_eV": {"HSE06": -0.08, "PBE0": -0.08, "r2SCAN": -0.1, "r2SCAN_in_the_large_cell": -0.1}}], "by_fermi_level_in_HSE06": [{"fermi_level": "the valence band's top", "reaction": "Ca_La(+1) + H_i(+1) + e⁻ → Ca_La–H_i(+1)", "binding_eV": {"HSE06": 0.24}}, {"fermi_level": "mid-gap", "reaction": "Ca_La(-1) + H_i(+1) → Ca_La–H_i(0)", "binding_eV": {"HSE06": 0.46}}, {"fermi_level": "the conduction band's bottom", "reaction": "Ca_La(-1) + H_i(-1) → Ca_La–H_i(-2)", "binding_eV": {"HSE06": -0.08}}], "between_neutral_defects_in_HSE06": {"binding_eV": {"HSE06": 5.54}, "with_their_carriers_in_the_crystal": []}}, "stable_charges_in_HSE06": [1, 0, -2], "charge_transition_levels": [{"transition": "(+1/0)", "above_valence_band_eV": {"HSE06": 0.18, "PBE0": 0.54}, "below_conduction_band_in_HSE06_eV": 5.29}, {"transition": "(0/-2)", "above_valence_band_eV": {"HSE06": 4.57, "PBE0": 4.96, "r2SCAN": 3.73, "r2SCAN_in_the_large_cell": 3.73}, "below_conduction_band_in_HSE06_eV": 0.89}], "levels_of_metastable_charges_between": [{"transition": "(-1/-2)", "above_valence_band_eV": {"HSE06": 3.51, "r2SCAN": 2.79}, "below_conduction_band_in_HSE06_eV": 1.96}], "parts_alone": {"Ca_La": {"stable_charges_in_HSE06": [1, 0, -1], "charge_transition_levels": [{"transition": "(+1/0)", "above_valence_band_eV": {"HSE06": 0.13, "PBE0": 0.49}, "below_conduction_band_in_HSE06_eV": 5.33}, {"transition": "(0/-1)", "above_valence_band_eV": {"HSE06": 0.27, "PBE0": 0.63}, "below_conduction_band_in_HSE06_eV": 5.2}]}, "H_i": {"stable_charges_in_HSE06": [1, -1], "charge_transition_levels": [{"transition": "(+1/-1)", "above_valence_band_eV": {"HSE06": 4.3, "PBE0": 4.69, "r2SCAN": 3.44, "r2SCAN_in_the_large_cell": 3.45}, "below_conduction_band_in_HSE06_eV": 1.16}], "levels_of_metastable_charges_between": [{"transition": "(+1/0)", "above_valence_band_eV": {"HSE06": 5.34, "r2SCAN": 4.36}, "below_conduction_band_in_HSE06_eV": 0.12}, {"transition": "(0/-1)", "above_valence_band_eV": {"HSE06": 3.26, "r2SCAN": 2.52}, "below_conduction_band_in_HSE06_eV": 2.21}]}}, "states": [{"method": "HSE06", "charge": 2, "stable_for_fermi_levels_eV": null, "net_spin_μB": 2, "structure": "One Ca lies 0.34 Å from a 12-fold site of La, with 1 H at 2.32 Å, 10 O at 2.37 to 2.95 Å and 1 Al at 2.97 Å. One H lies between the sites, with 1 O at 0.98 Å. Those two atoms are 2.32 Å apart. Its largest moments, in μB, are 0.59 on O, 0.59 on O, 0.16 on O, 0.16 on O and 0.14 on O.", "energy_eV": {"HSE06": 4423.431}, "of_which_Kumagai_Oba_correction_eV": 0.005}, {"method": "HSE06", "charge": 1, "stable_for_fermi_levels_eV": [0.0, 0.18], "net_spin_μB": 1, "structure": "One Ca lies 0.33 Å from a 12-fold site of La, with 1 H at 2.31 Å and 11 O at 2.39 to 2.99 Å. One H lies between the sites, with 1 O at 0.98 Å. Those two atoms are 2.31 Å apart. Its largest moments, in μB, are 0.57 on O, 0.19 on O and 0.13 on O.", "energy_eV": {"HSE06": 4423.43}, "of_which_Kumagai_Oba_correction_eV": -0.05, "nearest_atoms": ["Ca -0.73 0.14 0.88", "H 0.73 -0.14 -0.88", "O 0.60 -0.79 -1.60", "O 1.80 0.21 0.43", "Al 2.18 -1.46 -0.45", "O -0.46 1.63 -1.50", "Al -0.68 0.16 -2.75", "O -1.81 -1.97 0.57", "O -2.06 0.76 2.79", "O -1.78 2.33 0.58", "O 0.63 1.06 2.73", "O -0.45 -1.42 2.83", "La 2.20 1.79 -1.59", "O 0.90 -2.32 0.64", "O 3.31 -0.50 -1.65", "O -3.44 0.21 0.53", "O 0.82 0.93 -3.61", "O -2.08 -0.48 -1.71", "Al -0.59 0.17 3.87", "O 0.88 2.75 0.59", "Al -3.28 1.70 1.67", "Al -0.59 -2.92 1.67", "La -0.64 -2.98 -1.56", "Al -3.26 -1.36 -0.50", "O 2.27 -2.96 -1.54", "Al 2.05 1.70 1.65"]}, {"method": "HSE06", "charge": 0, "stable_for_fermi_levels_eV": [0.18, 4.57], "net_spin_μB": 0, "structure": "One Ca lies 0.31 Å from a 12-fold site of La, with 1 H at 2.27 Å and 11 O at 2.40 to 3.01 Å. One H lies between the sites, with 1 O at 0.98 Å. Those two atoms are 2.27 Å apart.", "energy_eV": {"HSE06": 4423.606}, "of_which_Kumagai_Oba_correction_eV": 0, "nearest_atoms": ["Ca -0.76 0.17 0.83", "H 0.76 -0.17 -0.83", "O 0.63 -0.79 -1.58", "O 1.78 0.14 0.48", "Al 2.20 -1.49 -0.46", "O -0.38 1.67 -1.61", "Al -0.63 0.18 -2.72", "O -1.82 2.32 0.62", "O -2.04 0.75 2.80", "O -1.80 -2.01 0.56", "La 2.14 1.76 -1.62", "O -0.41 -1.42 2.78", "O 0.65 1.07 2.76", "O 0.92 -2.40 0.59", "O -3.43 0.15 0.58", "O 3.33 -0.48 -1.61", "O -2.06 -0.48 -1.68", "O 0.88 2.68 0.59", "Al -3.26 1.69 1.68", "Al -0.58 0.14 3.87", "O 0.87 0.75 -3.76", "La -0.62 -2.99 -1.56", "Al -3.24 -1.40 -0.50", "Al -0.58 -2.95 1.66", "O 2.31 -2.95 -1.60", "Al 2.06 1.67 1.64"], "next_state_found": {"method": "HSE06", "higher_by_eV": {"HSE06": 0.03}, "net_spin_μB": 0, "structure": "One Ca lies 0.37 Å from a 12-fold site of La, with 1 H at 2.22 Å, 10 O at 2.38 to 2.95 Å and 1 Al at 2.99 Å. One H lies between the sites, with 1 O at 0.98 Å. Those two atoms are 2.22 Å apart."}}, {"method": "HSE06", "charge": -1, "stable_for_fermi_levels_eV": null, "net_spin_μB": 1, "structure": "One H lies between the sites, with 1 O at 1.57 Å. One Ca lies 0.36 Å from a 12-fold site of La, with 1 H at 2.05 Å, 10 O at 2.38 to 3.02 Å and 1 Al at 3.03 Å. Those two atoms are 2.05 Å apart. Its largest moments, in μB, are 0.54 on H and 0.21 on O.", "energy_eV": {"HSE06": 4429.24}, "of_which_Kumagai_Oba_correction_eV": 0.174}, {"method": "HSE06", "charge": -2, "stable_for_fermi_levels_eV": [4.57, 5.46], "net_spin_μB": 0, "structure": "One H lies between the sites, with 1 Ca at 1.92 Å, 1 La at 2.02 Å and 4 O at 2.16 to 2.22 Å. One Ca lies 0.35 Å from a 12-fold site of La, with 1 H at 1.92 Å, 8 O at 2.41 to 2.95 Å and 3 Al at 3.06 to 3.09 Å. Those two atoms are 1.92 Å apart.", "energy_eV": {"HSE06": 4432.748}, "of_which_Kumagai_Oba_correction_eV": 0.482, "nearest_atoms": ["H 0.03 0.79 0.55", "Ca -0.03 -0.79 -0.55", "La -0.05 2.43 1.72", "O 1.45 0.38 2.12", "O 1.46 2.13 -0.36", "O -1.57 1.90 -0.49", "O -1.58 0.16 1.96", "O -1.42 -2.74 -0.28", "O -1.44 -1.17 -2.49", "O 2.39 -0.49 -0.34", "O 1.27 -1.44 -2.63", "O 1.29 -2.98 -0.44", "Al 2.62 1.04 0.74", "O 0.14 -2.03 1.83", "Al -0.06 2.59 -1.45", "O 0.14 1.05 -2.51", "Al -0.06 -0.51 2.92", "Al -2.75 1.05 0.74", "O -2.95 -0.49 -0.34", "Al 2.62 -2.04 -1.43", "Al -0.07 -0.50 -3.62", "Al -0.07 -3.59 0.74", "Al -2.74 -2.05 -1.44", "O -2.58 2.61 1.84", "La -0.07 -3.62 -2.55"], "next_state_found": {"method": "HSE06", "higher_by_eV": {"HSE06": 0.06}, "net_spin_μB": 0, "structure": "One Ca lies on a 12-fold site of La, with 12 O at 2.45 to 2.89 Å. One H lies between the sites, with 2 La at 1.94 to 1.95 Å and 4 O at 2.04 to 2.21 Å. Those two atoms are 4.36 Å apart."}}], "search": {"charges_tried": [-4, -3, -2, -1, 0, 1, 2], "r2SCAN_relaxations_in_the_small_cell": 328, "r2SCAN_relaxations_in_the_main_cell": 28, "HSE06_relaxations": 15}, "host_crystal": {"lattice": "relaxed in r²SCAN", "primitive_cell_Å": ["-2.6840 1.5496 4.3700", "-2.6840 -1.5496 -4.3700", "0.0000 -3.0992 4.3700"], "atoms_Å": ["La -2.6840 -1.5496 -1.0925", "La -2.6840 -1.5496 5.4625", "Al 0.0000 0.0000 0.0000", "Al -2.6840 -1.5496 2.1850", "O -2.8458 0.0000 3.2775", "O -2.5221 -3.0992 1.0925", "O -3.9450 -2.4646 3.2775", "O -1.4229 -0.6346 1.0925", "O -1.2610 -2.1842 3.2775", "O -4.1069 -0.9150 1.0925"], "static_permittivity_in_r2SCAN_xx_yy_zz": [25.7, 25.7, 28.8], "supercells": {"small": {"atoms": 80, "nearest_image_Å": 10.7}, "main": {"atoms": 160, "nearest_image_Å": 13.1, "matrix": [[-1, 1, -1], [-1, 1, 3], [3, 1, -1]], "k_point": [0.23, -0.23, -0.25]}, "large": {"atoms": 330, "nearest_image_Å": 16.1}}}, "run_times": ["search of many r²SCAN relaxations, four at a time, in the small cell, 10 runs (80 to 81 atoms): 525 to 1,230 s each on 16 vCPUs (AMD EPYC, Intel Xeon).", "r²SCAN relaxation, in the main cell, 29 runs: 46 to 561 s each on 8 vCPUs (AMD EPYC, Intel Xeon).", "HSE06 band edges, in the primitive cell (10 atoms): 12 s on 32 vCPUs (AMD EPYC).", "r²SCAN band edges, in the primitive cell, 2 runs (10 atoms): 6 to 11 s each on 32 vCPUs (AMD EPYC).", "HSE06 relaxation, in the main cell, 16 runs: 6 to 37 s each on one H100.", "r²SCAN relaxation, in the large cell, 3 runs: 5 to 7 s each on one H100.", "PBE0 relaxation, in the main cell, 5 runs: 6 to 18 s each on one H100.", "PBE0 band edges, in the primitive cell (10 atoms): 12 s on 32 vCPUs (AMD EPYC).", "HSE06 band edges, in the primitive cell (10 atoms): 35 s on 16 vCPUs (Intel Xeon).", "PBE0 band edges, in the primitive cell (10 atoms): 26 s on 16 vCPUs (Intel Xeon)."]}